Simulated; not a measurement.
{"formula": "ScRhSn", "space_group": "P6_3/mmc", "property": "optical response and colour of a metal", "method": {"name": "r²SCAN", "program": "dft", "known_error": "In our tests on 21 metals, its reflectance near 633 nm missed the measured one by 4 percentage points in the median, but by 19 to 28 in copper, TiN and AuAl₂, and in an earlier test by 38 in VN."}, "notes": ["The spectrum is that of independent particles, without local fields or spin–orbit coupling. The free electrons' damping isn't calculated, but taken as 0.1 eV. The transitions between bands are smeared by 0.1 eV, and their lifetimes, which would smooth peaks and dips, are left out.", "A reflectance is a flat surface's at normal incidence, and the colour is that of its mirror reflection in daylight. They and ε are means over polarisations. The film is free-standing and has that mean ε, and the sunlight is AM1.5G. The sphere is far smaller than the wavelength, and a value for a range is a mean over photon energy.", "The lowest plasmon is taken as the first energy at which ε₁ rises through zero with an ε₂ under 2, or under 5 if that zero is sharp. The strongest peak of energy loss can lie far higher. Over 8 eV ε₁ often grazes zero, so the plasmon can be many eV wide, and another zero could have counted. Its energy hasn't been tested against measurement."], "values": {"unscreened_plasma_energy_of_free_electrons_eV": 5.13, "least_unscreened_plasma_energy_over_polarisations_eV": 4.48, "polarisation_of_plasmon_and_onset": "along c", "lowest_plasmon_eV": 15.01, "interband_onset_eV": null, "reflectance_percent": {"450 nm": 46, "550 nm": 47, "633 nm": 50, "650 nm": 51}, "permittivity_at_633_nm": {"ε1": 1.3, "ε2": 15}, "interband_ε2": {"0.5 eV": 26, "0.75 eV": 16, "1 eV": 9.5, "1.25 eV": 12, "1.5 eV": 19, "2 eV": 15, "3 eV": 12, "5 eV": 8.9}, "colour_CIELAB": {"L*": 75, "a*": 1, "b*": 2, "C*": 2}, "sunlight_absorbed_by_an_opaque_piece_percent": 47, "daylight_through_a_10_nm_film_percent": 31, "width_of_hyperbolic_range_eV": 0.0, "absorption_of_a_small_sphere_in_water_um2_per_um3": {"400 to 700 nm": 16, "700 to 1350 nm": 7.5}, "mean_interband_ε2_from_800_to_2500_nm": 15}, "structure": {"cell": {"a": 4.594, "c": 6.064}, "sites": [["Sc", "2a", 0, 0, 0], ["Rh", "2c", "1/3", "2/3", 0.25], ["Sn", "2d", "1/3", "2/3", 0.75]], "relaxed_in": "r²SCAN", "starting_structure": "a calculated one from the Alexandria database"}, "ground_state": {"method": "r²SCAN", "program": "dft", "energy_above_hull_meV_per_atom": 38, "magnetic_order": "none"}, "notes_on_the_results": {"notes": ["The free electrons' plasma energy is 5.13 eV (4.5 across c and 6.2 along c). The plasmon is given for light polarised along c, where the crystal conducts best. That polarisation's ε₁ first rises through zero at 1.28 eV, but with an ε₂ of 19 that is too damped to count as a plasmon. The lowest zero that is sharp, or has little loss, is the plasmon at 15.01 eV.", "Up to 8 eV, the mean ε₂ of the transitions between bands has local peaks of 22 at 1.6 eV and 7.3 at 6.9 eV. For light polarised along c, the ε₂ of the transitions between bands is already over 1 at 0.3 eV, the lowest energy that is looked at, so no onset is given. A clear window, in which it stays under 1 just above the plasmon, is looked for only where the plasmon lies under 5 eV.", "At 633 nm, by axis, ε is 6.1 + 15i across c and −8.3 + 16i along c. Depending on the polarisation, it reflects 44% across c and 62% along c, a contrast of 19 points by the unrounded values.", "Between 0.5 and 5 eV, a small sphere of it in water absorbs with its most prominent peak at 1.10 eV, where its cross-section for each volume is 10 μm² per μm³ and ε is −2.1 + 9.1i for the polarisation that absorbs most. By 5 eV that cross-section has risen further, to 59. The sphere's plasmon needs ε₁ near −3.5 and a small ε₂.", "From 1.55 eV to 3.43 eV, ε₁ is negative for one polarisation and positive for another, and that is the widest of several such stretches. But to count as hyperbolic it has to be larger in size than ε₂ in both, and no such range is 0.05 eV wide. Within that stretch it comes nearest at 1.68 eV, where ε is 7.6 + 15i across c and −16 + 31i along c.", "The remaining notes are on the crystal's structure and ground state.", "Another structure of this formula, one built by analogy with a form of LuRhSn, in space group P-62m, lies 38 meV per atom below the crystal."]}, "run_times": {"this_property": ["r²SCAN single point with independent-particle optics (6 atoms, 700 k-points, 97 bands, k·p interpolation between the k-points): 63 s on 4 vCPUs (Intel Xeon)."]}}